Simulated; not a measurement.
{"formula": "LuTaO4", "space_group": "P2/c", "property": "point defect", "of": {"defect": "Ti on Ta's site"}, "method": {"name": "HSE06 supercell at one k-point, with the atoms held where r²SCAN left them after a search in PBEsol, and corrected for its size", "program": "VASP 6.6.1, with our DFT code for the band gap and the permittivities, and pydefect 0.10.1 for the correction", "known_error": "Only two deep acceptors' levels were checked, which were 0.06 and 0.13 eV deeper than measured; it binds localised holes less deeply than our study in r²SCAN, by up to 2 eV in the widest gaps."}, "notes": ["Charges from +3 to −2 were calculated, in a supercell of 96 atoms whose images lie 10.9 Å apart. There, at one mean-value k-point, away from Γ, VASP relaxed 15 defect structures with PBEsol, and then, with r²SCAN, the best at each charge that the defect held. A relaxation stops, often at its first step in the second functional, once it is predicted to gain under 4 meV more in the first or 8 meV in the second, and that gain is counted. One that runs out of steps may have up to 50 meV left. The size correction (after Kumagai and Oba) uses a static permittivity of 14 to 26 by axis.", "Where Ti has a partly filled d or f shell, its levels are less sure, since its structures and spins are r²SCAN's, and a hybrid too can misplace such a shell.", "This Ti has no valence electron left to give once the defect's charge is −1, so at +1 the further holes are on the host's atoms, some of which may have formed a new bond. Only the nearest neighbours are listed, so longer bonds may be left out.", "The remaining notes are on the crystal's structure and ground state.", "In a wide-gap oxide of Ti, V, Nb, Ta, Mo or W, the gap in r²SCAN is typically 0 to 15% below the measured edge of absorption, by our tests.", "With spin–orbit coupling a gap in r²SCAN is usually too narrow, so it needn't be nearer the real one than the gap without."], "caution": "Some of these results are doubtful; see the notes after them.", "structure": {"cell": {"a": 5.054, "b": 5.426, "c": 5.232, "beta": 96.04}, "sites": [["Lu", "2e", 0, 0.231, 0.25], ["Ta", "2f", 0.5, 0.6968, 0.25], ["O", "4g", 0.2476, 0.0832, 0.595], ["O", "4g", 0.2669, 0.4328, -0.001]], "relaxed_in": "r²SCAN", "starting_structure": "a calculated one from the Materials Project"}, "values": {"host_band_gap_eV": 5.75, "stable_charges": [1, -1, -2], "further_charges_may_be_stable": true, "transition_levels": [{"charges": "+1/-1", "above_valence_band_eV": 1.06, "below_conduction_band_eV": 4.69}, {"charges": "-1/-2", "above_valence_band_eV": 5.07, "below_conduction_band_eV": 0.68}]}, "ground_state": {"method": "r²SCAN", "program": "our DFT code", "energy_above_hull_meV_per_atom": 0, "magnetic_order": "none"}, "notes_on_the_results": {"notes": ["VASP then ran HSE06 on five of the defect's structures and on the perfect cell, with the atoms held. Those are the states that were stable in r²SCAN or might become so, and the hybrid hasn't tested any other charge. The valence-band top is the perfect cell's highest level, moved by r²SCAN's step from its k-point to the true top, and the gap of 5.8 eV is HSE06's by our DFT code. These values leave out spin–orbit coupling, which narrows the ground state's gap by 0.10 eV.", "As the Fermi level rises through the gap, the defect's charge goes from +1 to −1, then −2. (+1/−1) lies 1.06 eV above the valence-band top and 4.69 eV below the conduction-band bottom. It takes more than one electron at once, but there the charge 0 lies 0.03 eV higher, so near that a negative U isn't shown. (−1/−2) lies 5.07 eV above the valence-band top and 0.68 eV below the conduction-band bottom.", "Counting from the valence-band top, the study from r²SCAN's energies, in the same gap, has (+1/0) unsettled at 0.74 eV; (0/−1) at 1.17 eV; (−1/−2) at 5.32 eV. That study's energy at a charge of 0 isn't plain r²SCAN's, whose self-interaction tends to spread a carrier. The trapped hole's energy is taken from its orbital, as calculated in the same structure without that carrier.", "At a charge of −1, it has 6 O at 1.82 to 2.26 Å, where Ta had 6 O at 1.87 to 2.20 Å. At a charge of −2, with one unpaired electron and 97% of the atoms' spin on one Ti, it has 6 O at 1.93 to 2.29 Å, where Ta had 6 O at 1.87 to 2.20 Å. At a charge of +1, it has 6 O at 1.90 to 2.00 Å, where Ta had 6 O at 1.87 to 2.20 Å, and lies 0.3 Å off the site, and 2 O atoms have moved 0.7 to 0.8 Å off their sites.", "At a charge of +1, HSE06 leaves a force of 0.7 eV/Å, net of any in the perfect cell, on an atom, so that state might gain up to some tenths of an eV by relaxing. With self-interaction taken out, the study in r²SCAN traps a hole 1.17 eV from the valence-band top, at a charge of 0. Methods can differ by half an eV or more on such a carrier, even on one structure.", "In the study in r²SCAN, the last electron at a charge of −2 is bound hardly more deeply, if at all, than one that traps itself in the perfect crystal, which gains 0.53 eV with its self-interaction avoided. So it may belong or pass to the host, and that charge may not be stable. In such a compound of Ta, HSE06's gap may be too wide as well as too narrow, and the levels' depths err with it."]}, "run_times": {"this_property": ["Our DFT code, r²SCAN single point (12 atoms, 72 k-points): 11 s on 4 vCPUs (Intel Xeon).", "Our DFT code, HSE06 single point with band energies (12 atoms, 40 k-points, bands at 5 k-points): 46 s on 16 vCPUs (AMD EPYC).", "Our DFT code, r²SCAN single point with band energies (12 atoms, 126 k-points, bands at 4 k-points): 14 s on 4 vCPUs (Intel Xeon Platinum 8259CL).", "Our DFT code, r²SCAN DFPT Γ-point phonons, permittivity and Born charges with their ground state (12 atoms, 72 k-points, further k-points of its own for the field's response): 4 s on one H100 GPU.", "pydefect, finite-size charge corrections, 26 runs: 2 to 5 s each on 4 vCPUs, summing to 70 s.", "Its runs, timed or not, include those on the perfect crystal, and the semilocal search for the defect's structures."]}}